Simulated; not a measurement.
{"molecule": "Sc(SMe)3", "what": "How tris(methanethiolato)scandium ionises, takes up an electron and breaks into ions, in the gas", "formula": "C3H9S3Sc", "ligands": {"SMe": "methanethiolato"}, "about": "Each species is calculated as one molecule in vacuum, in its lowest form found. Molecules are chosen to fill series, and some have never been made.", "note": "Sc(SMe)3 has 1 further Sc–H contact at a bonding distance (2.21 Å).", "series": ["The ions of M(SMe)3, in the gas", "The ions of ScX3, in the gas", "The ions of ScCl₃₋ₙ(SMe)ₙ, in the gas", "Ions by the loss of SMe from M(SMe)3, in the gas", "Ions by the loss of X from ScX3, in the gas"], "method": {"program": "PySCF 2.15.1, with density fitting. Our own code converges most of its orbitals, by direct minimisation, moves the atoms, and does some of its sums in a faster order.", "structures": "Relaxed in ωB97X-D3(BJ) and def2-TZVP (def2-SVP on C and H past 12 atoms), with core potentials beyond Kr, and with diffuse s and p functions for an anion. Differences of its forces gave the harmonic vibrations. Hirshfeld's charges and spins rest on spherical, spin-restricted Hartree–Fock atoms in their ground configurations, with fractional fillings.", "search": "A neutral's shapes, conformers and spins were searched with the learned potential OrbMol-v2, and then with DFT. Each ion was relaxed in its likely spins, first in def2-SVP, from the neutral's structure, from forms that the potential proposed and, with up to 8 atoms, from stretched and bent ones. SMe⁺ also started with a hydrogen moved on to the radical's N, O or S. An ion is given in the lowest form that any start reached, even if its bonds changed. Other isomers weren't searched for, and may lie lower.", "energies": "Differences of single points on those structures, with all electrons and scalar relativity (X2C), in x2c-TZVPPall with diffuse s, p and d functions (on H, x2c-TZVPall with a diffuse s). Each electronic state is the lowest found in ωB97X-D3(BJ), and the other methods start from it. Open shells are unrestricted, and so is a singlet where that was found to lower it. The main method is ωB97M-V, whose VV10 term is added after convergence, and B2GP-PLYP is a double hybrid. Each species has the spin that is lowest in ωB97M-V, unless all three other functionals put another lower. PBE0, and r²SCAN more so, tend to spread a hole or an extra electron too widely, which makes such ions too stable. An anion counts only if it holds its electron, in ωB97M-V and at its own structure, since the energy of one that doesn't depends on the basis.", "CCSD(T)": "On BHandHLYP's determinant of the same state, in x2c-QZVPPall with diffuse s to f functions (on H, x2c-TZVPPall with diffuse s and p). The empty orbitals are cut to the natural ones with fillings over about 10⁻⁴, and MP2 adds the rest. The valence is correlated, with the outer core of groups 1 to 12 and the filled d shell of groups 13 and 14. It isn't extrapolated to a complete basis.", "shared_terms": "Every method's value includes the same spin–orbit shift, from two-component X2C with Boettger's screening, in a split-valence basis, with 30% exact and 70% non-collinear Slater exchange, whose spin part is scaled where a transition metal's spin would otherwise change. In tests that scaling itself lowered a state by up to 0.14 eV (2% of an ionisation energy), and which states had it isn't recorded. The shift can also miss much of a degenerate level's lowering, which matters most in small radicals of heavy metals. Adiabatic values and thresholds are for 0 K, with the same unscaled zero-point energies. Vertical ones have none. An affinity is positive where the anion lies below the neutral.", "neutrals_whose_search_was_refined_in_PBE0-D3(BJ)_in_dft": ["Sc(SMe)3", "Sc(SMe)2", "SMe"]}, "checks_against_measurements": ["On 24 measured vertical ionisation energies of transition metals' compounds (d⁰ and d¹⁰ halides and oxides, metallocenes and two carbonyls), ωB97M-V is off by a mean of 0.22 eV (2.3%), which passes the limit of 5% that was set beforehand, as do its trends. It had no case like this one, so this counts as unchecked.", "On 23 measured adiabatic ionisation energies of transition metals' compounds (small oxides, carbonyls, Cp compounds and three monofluorides), ωB97M-V is off by a mean of 0.22 eV (2.9%), which passes the limit of 5% that was set beforehand, as do its trends. It had no case like this one, so this counts as unchecked.", "On 36 measured adiabatic electron affinities of transition metals' compounds (mostly oxides and carbonyls, with only two halides), ωB97M-V is off by a mean of 0.20 eV (9.8%), which passes the limit of 12% that was set beforehand, as do its trends. It had no case like this one, so this counts as unchecked.", "On 14 measured vertical detachment energies (two thirds of them of metal halides' closed-shell anions), ωB97M-V is off by a mean of 0.13 eV (2.7%), but that is too few to judge. It gave no value for 1 more. Its mean signed error is -2.0%, and its largest is 0.22 eV. Its differences between related molecules are 17% off, and 5 of the 5 that are clearly not zero have the right sign. The other methods' mean errors are PBE0-D3(BJ) 11.1% on 14, r²SCAN-D4 15.0% on 14, B2GP-PLYP-D3(BJ) 5.4% on 14, CCSD(T) 1.2% on 14.", "On 16 measured thresholds of dissociative ionisation (of halomethanes, three hydrides and three carbonyls), ωB97M-V is off by a mean of 0.25 eV (2.1%), which passes the limit of 3% that was set beforehand, as do its trends. It had no case like this one, so this counts as unchecked.", "Vertical affinities and the other thresholds have no check of their own."], "check_of_the_search": "120 of these molecules, of up to 25 atoms, were drawn at random and calculated again from other starts, with twice the search. Of 63 main-group ones, 59 kept their ionisation energies and adiabatic affinity within 0.05 eV (about 0.5% of an ionisation energy), and in 1 a value changed by over 0.2 eV or only one search found the ion. Of 57 with a transition metal, 54 kept their ionisation energies and adiabatic affinity within 0.05 eV (about 0.5% of an ionisation energy), and in none a value changed by over 0.2 eV or only one search found the ion.", "check_in_a_second_code": "Psi4 1.11 repeated ωB97M-V's single points for 56 small molecules drawn at random, from its own first guess and with no search for the electronic state. Of 99 adiabatic ionisation energies and affinities, 88 agree within 0.02 eV (about 0.2% of an ionisation energy, or 1% of an affinity), and 9 differ by over 0.1 eV. In 8 of those Psi4's total energies are the higher, as they would be if it stopped in a higher state. The median difference is 0.3 meV. ", "doubts": ["Some of these results are doubtful; see the notes after them."], "ionisation": {"vertical_ionisation_energy": {"eV": {"ωB97M-V": 8.86, "PBE0-D3(BJ)": 8.47, "r²SCAN-D4": 8.2, "B2GP-PLYP-D3(BJ)": 8.81, "CCSD(T)": 8.93}, "agreement": "They agree on its sign, and span 0.73 eV (8% of ωB97M-V's).", "of_which_eV": {"spin–orbit": 0.0}}, "adiabatic_ionisation_energy": {"the_ion_is": "rearranged", "eV": {"ωB97M-V": 8.09, "PBE0-D3(BJ)": 7.88, "r²SCAN-D4": 7.81, "B2GP-PLYP-D3(BJ)": 8.02, "CCSD(T)": 8.18}, "agreement": "They agree on its sign, and span 0.37 eV (5% of ωB97M-V's).", "of_which_eV": {"zero-point": -0.01, "spin–orbit": 0.0}}, "the_ion's_relaxation_from_the_neutral's_structure_in_ωB97M-V_eV": -0.77, "the_orbital_that_is_emptied_in_ωB97M-V": {"percent_on": {"S 3p": 83, "Sc 3d": 8, "H 1s": 5}, "rms_radius_Å": 1.6, "without_that_electron_it_is_a": "doublet"}, "notes": ["Sc(SMe)3⁺ has 1 new Sc–H contact at a bonding distance (2.29 Å).", "A spectrum is unlikely to show the adiabatic value, since that form is so unlike the neutral, and a barrier may lie between them."]}, "attachment": {"vertical_electron_affinity": {"eV": {"ωB97M-V": 0.82, "PBE0-D3(BJ)": 0.8, "r²SCAN-D4": 0.79, "B2GP-PLYP-D3(BJ)": 0.69, "CCSD(T)": 0.75}, "agreement": "They agree on its sign, and span 0.13 eV (16% of ωB97M-V's).", "of_which_eV": {"spin–orbit": 0.0}}, "adiabatic_electron_affinity": {"eV": {"ωB97M-V": 1.23, "PBE0-D3(BJ)": 1.14, "r²SCAN-D4": 1.12, "B2GP-PLYP-D3(BJ)": 1.04, "CCSD(T)": 1.06}, "agreement": "They agree on its sign, and span 0.19 eV (15% of ωB97M-V's).", "of_which_eV": {"zero-point": 0.05, "spin–orbit": 0.0}}, "anion's_vertical_detachment_energy": {"eV": {"ωB97M-V": 1.36, "PBE0-D3(BJ)": 1.27, "r²SCAN-D4": 1.21, "B2GP-PLYP-D3(BJ)": 1.17, "CCSD(T)": 1.24}, "agreement": "They agree on its sign, and span 0.19 eV (14% of ωB97M-V's).", "of_which_eV": {"spin–orbit": 0.0}}, "the_ion's_relaxation_from_the_neutral's_structure_in_ωB97M-V_eV": -0.36, "the_extra_electron's_orbital_in_the_relaxed_anion_in_ωB97M-V": {"percent_on": {"Sc 3d": 64, "Sc 4s": 20, "beyond the free atoms' filled and partly filled shells": 15}, "rms_radius_Å": 1.6, "without_that_electron_it_is_a": "singlet"}}, "breaking": {"a_threshold_is": "The least energy that an electron has to bring, for two parts at rest in their lowest forms. An ion can appear later than that, since no barrier or rate of breaking is calculated, and attachment happens only at the molecule's resonances, which aren't calculated either. A negative threshold means that the step gives out energy. To break a bond into neutrals or an ion pair, an electron usually has to excite the molecule first, which can take several eV more than the energy given. Only the breaks that are listed were calculated, and another, such as one within a ligand or the loss of H2 or HX, may need less.", "breaks": [{"parts": [{"species": "Sc(SMe)2", "name": "bis(methanethiolato)scandium", "spins": {"Sc(SMe)2": "doublet", "Sc(SMe)2⁺": "singlet", "Sc(SMe)2⁻": "singlet"}, "in_ωB97M-V_eV": {"adiabatic ionisation energy": 6.06, "adiabatic electron affinity, to Sc(SMe)2⁻ (rearranged)": 0.97}, "notes": ["Sc(SMe)2 has 2 further Sc–H contacts at a bonding distance (2.22, 2.25 Å).", "Sc(SMe)2⁻ has 2 stretched or broken Sc–H bonds (2.83, 2.84 Å)."]}, {"species": "SMe", "name": "methanethiyl radical", "spins": {"SMe": "doublet", "SMe⁺": "singlet", "SMe⁻": "singlet"}, "in_ωB97M-V_eV": {"adiabatic ionisation energy, to SMe⁺ (rearranged)": 7.86, "adiabatic electron affinity": 1.8}, "notes": ["SMe⁺ has 1 stretched or broken C–H bond (2.25 Å) and 1 new S–H contact at a bonding distance (1.35 Å).", "In the search's def2-SVP, the lowest form with the neutral's bonds is a triplet 1.2 eV higher, which may not be a minimum."]}], "thresholds": [{"bond dissociation energy at 0 K": "Sc(SMe)3 → Sc(SMe)2 + SMe", "eV": {"ωB97M-V": 3.71, "PBE0-D3(BJ)": 3.75, "r²SCAN-D4": 3.77, "B2GP-PLYP-D3(BJ)": 3.92, "CCSD(T)": 3.95}, "agreement": "They agree on its sign, and span 0.24 eV (6% of ωB97M-V's).", "of_which_eV": {"zero-point": -0.11, "spin–orbit": -0.01}}, {"dissociative ionisation": "e⁻ + Sc(SMe)3 → Sc(SMe)2⁺ + SMe + 2 e⁻", "eV": {"ωB97M-V": 9.77, "PBE0-D3(BJ)": 9.73, "r²SCAN-D4": 9.67, "B2GP-PLYP-D3(BJ)": 9.86, "CCSD(T)": 9.95}, "agreement": "They agree on its sign, and span 0.28 eV (3% of ωB97M-V's).", "of_which_eV": {"zero-point": -0.09, "spin–orbit": -0.01}, "dissociation_energy_of_Sc(SMe)3⁺_into_these_in_ωB97M-V_eV": 1.69}, {"dissociative ionisation": "e⁻ + Sc(SMe)3 → Sc(SMe)2 + SMe⁺ (rearranged) + 2 e⁻", "eV": {"ωB97M-V": 11.57, "PBE0-D3(BJ)": 11.75, "r²SCAN-D4": 11.76, "B2GP-PLYP-D3(BJ)": 11.83, "CCSD(T)": 11.83}, "agreement": "They agree on its sign, and span 0.26 eV (2% of ωB97M-V's).", "of_which_eV": {"zero-point": -0.12, "spin–orbit": 0.0}, "dissociation_energy_of_Sc(SMe)3⁺_into_these_in_ωB97M-V_eV": 3.48}, {"dissociative attachment": "e⁻ + Sc(SMe)3 → Sc(SMe)2⁻ (rearranged) + SMe", "eV": {"ωB97M-V": 2.74, "PBE0-D3(BJ)": 2.8, "r²SCAN-D4": 2.83, "B2GP-PLYP-D3(BJ)": 3.05, "CCSD(T)": 2.88}, "agreement": "They agree on its sign, and span 0.31 eV (11% of ωB97M-V's).", "of_which_eV": {"zero-point": -0.11, "spin–orbit": -0.01}, "dissociation_energy_of_Sc(SMe)3⁻_into_these_in_ωB97M-V_eV": 3.97}, {"dissociative attachment": "e⁻ + Sc(SMe)3 → Sc(SMe)2 + SMe⁻", "eV": {"ωB97M-V": 1.92, "PBE0-D3(BJ)": 2.06, "r²SCAN-D4": 2.07, "B2GP-PLYP-D3(BJ)": 2.2, "CCSD(T)": 2.15}, "agreement": "They agree on its sign, and span 0.28 eV (15% of ωB97M-V's).", "of_which_eV": {"zero-point": -0.1, "spin–orbit": 0.0}, "dissociation_energy_of_Sc(SMe)3⁻_into_these_in_ωB97M-V_eV": 3.14}, {"ion pair": "e⁻ + Sc(SMe)3 → Sc(SMe)2⁺ + SMe⁻ + e⁻", "eV": {"ωB97M-V": 7.98, "PBE0-D3(BJ)": 8.04, "r²SCAN-D4": 7.97, "B2GP-PLYP-D3(BJ)": 8.14, "CCSD(T)": 8.14}, "agreement": "They agree on its sign, and span 0.17 eV (2% of ωB97M-V's).", "of_which_eV": {"zero-point": -0.08, "spin–orbit": 0.0}}]}], "notes": ["In ωB97M-V the lowest dissociative ionisation here is e⁻ + Sc(SMe)3 → Sc(SMe)2⁺ + SMe + 2 e⁻, at 9.77 eV. It's the lowest in the other methods too.", "In ωB97M-V the lowest dissociative attachment here is e⁻ + Sc(SMe)3 → Sc(SMe)2 + SMe⁻, at 1.92 eV. It's the lowest in the other methods too."]}, "structures": [{"species": "Sc(SMe)3", "spin": "singlet", "in_ωB97X-D3(BJ)": {"parts": [{"part": "Sc", "count": 1, "Hirshfeld_charge_e": 0.48}, {"part": "SMe", "count": 1, "distances_Å": {"Sc–S": 2.35}, "Hirshfeld_charge_e": -0.16}, {"part": "SMe", "count": 1, "distances_Å": {"Sc–S": 2.383}, "Hirshfeld_charge_e": -0.21}, {"part": "SMe", "count": 1, "distances_Å": {"Sc–S": 2.354}, "Hirshfeld_charge_e": -0.12}], "angles_degrees": {"S–Sc–S": [116, 120, 124]}, "zero_point_energy_eV": 3.203, "atoms_Å": "Sc 0.000 0.000 0.000; C -0.782 1.033 2.620; S 0.296 1.860 1.406; H -1.116 0.025 2.304; H -0.241 0.908 3.568; H -1.687 1.631 2.793; C -1.518 -2.651 -1.175; S -1.645 -1.686 0.364; H -0.668 -2.336 -1.797; H -2.447 -2.543 -1.752; H -1.384 -3.712 -0.921; C -0.447 0.578 -2.540; S 1.212 0.044 -2.018; H -0.411 1.590 -2.964; H -1.221 0.626 -1.728; H -0.874 -0.118 -3.275"}}, {"species": "Sc(SMe)3⁺", "spin": "doublet", "⟨S²⟩_in_ωB97M-V": 0.76, "starts_relaxed": {"by the learned potential": 28, "by DFT": 3}, "in_ωB97X-D3(BJ)": {"parts": [{"part": "Sc", "count": 1, "Hirshfeld_charge_e": 0.55, "Hirshfeld_spin": 0.0}, {"part": "SMe", "count": 1, "distances_Å": {"Sc–S": 2.407}, "Hirshfeld_charge_e": 0.2, "Hirshfeld_spin": 0.52}, {"part": "SMe", "count": 1, "distances_Å": {"Sc–S": 2.392}, "Hirshfeld_charge_e": 0.21, "Hirshfeld_spin": 0.48}, {"part": "SMe", "count": 1, "distances_Å": {"Sc–S": 2.302}, "Hirshfeld_charge_e": 0.04, "Hirshfeld_spin": 0.01}], "angles_degrees": {"S–Sc–S": [73, 127, 133]}, "zero_point_energy_eV": 3.197, "atoms_Å": "Sc 0.000 0.000 0.000; C 2.322 0.773 1.178; S 2.371 -0.097 -0.404; H 2.805 1.753 1.080; H 1.297 0.963 1.584; H 2.845 0.169 1.932; C 0.047 0.693 -2.636; S 0.561 1.878 -1.372; H -0.779 1.122 -3.220; H 0.885 0.447 -3.301; H -0.336 -0.287 -2.247; C -2.473 -0.518 0.685; S -1.264 0.025 1.923; H -2.075 -0.629 -0.368; H -2.873 -1.510 0.934; H -3.294 0.206 0.589"}}, {"species": "Sc(SMe)3⁻", "spin": "doublet", "⟨S²⟩_in_ωB97M-V": 0.75, "starts_relaxed": {"by the learned potential": 28, "by DFT": 3}, "in_ωB97X-D3(BJ)": {"parts": [{"part": "Sc", "count": 1, "Hirshfeld_charge_e": 0.15, "Hirshfeld_spin": 0.92}, {"part": "SMe", "count": 3, "distances_Å": {"Sc–S": 2.485}, "Hirshfeld_charge_e": -0.38, "Hirshfeld_spin": 0.02}], "angles_degrees": {"S–Sc–S": [120]}, "zero_point_energy_eV": 3.154, "atoms_Å": "Sc 0.000 0.000 0.000; C -1.690 2.163 1.507; S -0.408 2.439 0.241; H -1.847 1.094 1.731; H -1.409 2.655 2.451; H -2.655 2.572 1.171; C -0.365 -3.029 0.683; S -1.274 -1.617 1.392; H 0.396 -2.721 -0.054; H -1.059 -3.712 0.170; H 0.155 -3.586 1.477; C 2.071 0.874 -2.180; S 1.680 -0.821 -1.637; H 3.132 1.101 -1.996; H 1.475 1.639 -1.654; H 1.869 0.987 -3.256"}}], "notes_on_the_results": {"doubts": ["In ωB97M-V, Sc(SMe)2⁻ is a mixture of spins (⟨S²⟩ is 0.31, against 0.00 for a pure singlet), and no energy is corrected for that."]}, "run_times": ["ωB97X-D3(BJ) relaxations of a neutral species, with its vibrations, and its single points in four functionals and with spin–orbit coupling, and its ions at that structure, its Hartree–Fock orbitals and its dipole in small fields, in PySCF (16 atoms): 1,222 s on 8 vCPUs (Intel Xeon).", "CCSD(T) in a quadruple-zeta basis, in PySCF, 6 runs (16 atoms): 647 to 9,729 s each on 32 vCPUs (AMD EPYC, Intel Xeon).", "search over the ions' shapes, conformers and spins, with the learned potential OrbMol-v2, 3 runs (5 to 16 atoms): 27 to 75 s each on 4 vCPUs (AMD EPYC).", "ωB97X-D3(BJ) relaxations of a cation, with its vibrations, and its single points in four functionals and with spin–orbit coupling, in PySCF (16 atoms): 2,119 s on 8 vCPUs (AMD EPYC).", "ωB97X-D3(BJ) relaxations of an anion, with its vibrations, and its single points in four functionals and with spin–orbit coupling, in PySCF (16 atoms): 1,658 s on 8 vCPUs (AMD EPYC).", "ωB97X-D3(BJ) relaxations of a neutral species, with its vibrations, and its single points in four functionals and with spin–orbit coupling, and its ions at that structure, its Hartree–Fock orbitals and its dipole in small fields, in PySCF, 2 runs (5 to 11 atoms): 114 to 2,382 s each on 4 vCPUs (AMD EPYC).", "CCSD(T) in a quadruple-zeta basis, in PySCF, 6 runs (11 atoms): 235 to 3,259 s each on 16 vCPUs (AMD EPYC).", "ωB97X-D3(BJ) relaxations of a cation, with its vibrations, and its single points in four functionals and with spin–orbit coupling, in PySCF, 2 runs (5 to 11 atoms): 112 to 1,082 s each on 4 vCPUs (AMD EPYC).", "ωB97X-D3(BJ) relaxations of an anion, with its vibrations, and its single points in four functionals and with spin–orbit coupling, in PySCF, 2 runs (5 to 11 atoms): 72 to 2,952 s each on 4 vCPUs (AMD EPYC).", "CCSD(T) in a quadruple-zeta basis, in PySCF, 3 runs (5 atoms): 12 to 41 s each on 4 vCPUs (AMD EPYC)."]}